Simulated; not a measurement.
{"formula": "EuAuIn4", "space_group": "Cmcm", "property": "orbital make-up of the electronic states", "method": {"name": "r²SCAN, with Löwdin's projections of the states", "program": "our DFT code", "known_error": "In our tests on 61 crystals, our DFT code and VASP agreed within 0.05 eV on a centre and 1 point on a share nine times in ten, but another choice of orbitals often changes a share by 10 to 60% of itself, and typically moves a centre by 0.1 eV, or by 0.3 for an early metal's d and 0.7 for a metal's p."}, "notes": ["Our DFT code projects the states on free atoms' orbitals, made orthogonal by Löwdin's method, and our own script averages over energy, so counts and shares are approximate.", "A shell's centre is the mean energy of the middle 80% of its filled states, over all its element's atoms, and its marks are the means around their 10% and 90% points. Its count includes its share of the bonds, so a formally empty shell has one too.", "Energies are from the Fermi level, and states are counted down to −12 eV, or −17 for Eu 5d, In 5s and In 5p. A shell may have gaps between its marks, so its centre is a mean and needn't be a level. Weight in a distant band can pull a mark far out, and the centre too.", "Densities of states are of both spins, and are converged to about 5%, except beside narrow peaks and in dips. Those at the Fermi level are averaged over about 0.1 eV, so beside a steep edge they take in its tail.", "The rest of the states lies in shells that aren't named, such as most elements' outer s, or in no orbital, as between the atoms. Most metals' empty p shells aren't projected on, so their neighbours' counts and shares take in part of that weight.", "The d shell of Eu is wide enough to take in part of the neighbours' states, so its weight in the filled states and at the Fermi level can be too high.", "These states are calculated without spin–orbit coupling, which would split Au 5d, Eu 4f and In 5p.", "The remaining notes are on the crystal's structure and ground state.", "r²SCAN puts Eu's filled 4f levels too high, which narrows the gap of a compound of divalent Eu or closes it, and its volume can be 5% too small.", "r²SCAN can choose the wrong magnetic order in a metal."], "values": {"filled_shells": {"Eu 5d": {"electrons_per_atom": 1.7, "centre_eV": -2.95, "lower_mark_eV": -7.2, "upper_mark_eV": -0.5}, "Eu 4f": {"electrons_per_atom": 6.9, "centre_eV": -0.49, "lower_mark_eV": -0.6, "upper_mark_eV": -0.4}, "Au 5d": {"electrons_per_atom": 9.5, "centre_eV": -5.44, "lower_mark_eV": -6.4, "upper_mark_eV": -4.2}, "In 5s": {"electrons_per_atom": 1.1, "centre_eV": -5.58, "lower_mark_eV": -8.8, "upper_mark_eV": -1.7}, "In 5p": {"electrons_per_atom": 2.0, "centre_eV": -3.29, "lower_mark_eV": -7.5, "upper_mark_eV": -0.7}}, "states_at_the_fermi_level_per_eV_per_atom": 0.33, "mean_states_per_eV_per_atom_in_ranges_from_the_fermi_level": {"−1.5 to 0 eV": 1.14, "−0.3 to 0 eV": 0.39, "0 to 0.3 eV": 0.34, "0 to 1.5 eV": 0.39}, "shares_at_the_fermi_level_percent": {"In 5p": 44, "Eu 5d": 17, "In 5s": 17, "Eu 4f": 15, "Au 5d": 3, "the rest": 5}, "states_at_the_fermi_level_per_eV_per_atom_of_its_element": {"Eu 5d": 0.33, "Eu 4f": 0.29, "Au 5d": 0.064, "In 5s": 0.083, "In 5p": 0.21}}, "structure": {"cell": {"a": 4.609, "b": 17.122, "c": 7.577}, "sites": [["Eu", "4c", 0, 0.3758, 0.25], ["Au", "4c", 0, 0.7252, 0.25], ["In", "4a", 0, 0, 0], ["In", "4c", 0, 0.5632, 0.25], ["In", "8f", 0, 0.1792, 0.0485]], "relaxed_in": "r²SCAN", "starting_structure": "a measured one from the Crystallography Open Database"}, "ground_state": {"method": "r²SCAN", "program": "our DFT code", "energy_above_hull_meV_per_atom": 0, "magnetic_order": "antiferromagnetic"}, "notes_on_the_results": {"notes": ["Within 1.5 eV of the Fermi level the density of states, per eV and atom and averaged over about 0.1 eV, is highest (5.10) at −0.50 eV. It stays above half of that from −0.58 to −0.38 eV. Within 1.5 eV of the Fermi level it is lowest (0.32) at +0.05 eV."]}, "run_times": {"this_property": ["Our DFT code, r²SCAN single point with density of states (24 atoms, 100 k-points, 648-point k-mesh for the density of states, spin-polarised): 7.5 min on 16 vCPUs (AMD EPYC)."]}}